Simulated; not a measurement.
{"formula": "MgPdIn4", "space_group": "I4/mcm", "property": "orbital make-up of the electronic states", "method": {"name": "r²SCAN, with Löwdin's projections of the states", "program": "our DFT code", "known_error": "In our tests on 61 crystals, our DFT code and VASP agreed within 0.05 eV on a centre and 1 point on a share nine times in ten, but another choice of orbitals often changes a share by 10 to 60% of itself, and typically moves a centre by 0.1 eV, or by 0.3 for an early metal's d and 0.7 for a metal's p."}, "notes": ["Our DFT code projects the states on free atoms' orbitals, made orthogonal by Löwdin's method, and our own script averages over energy, so counts and shares are approximate.", "A shell's centre is the mean energy of the middle 80% of its filled states, over all its element's atoms, and its marks are the means around their 10% and 90% points. Its count includes its share of the bonds, so a formally empty shell has one too.", "Energies are from the Fermi level, and states are counted down to −12 eV, or −17 for In 5s and In 5p. A shell may have gaps between its marks, so its centre is a mean and needn't be a level. Weight in a distant band can pull a mark far out, and the centre too.", "Densities of states are of both spins, and are converged to about 5%, except beside narrow peaks and in dips. Those at the Fermi level are averaged over about 0.1 eV, so beside a steep edge they take in its tail.", "The rest of the states lies in shells that aren't named, such as most elements' outer s, or in no orbital, as between the atoms. Most metals' empty p shells aren't projected on, so their neighbours' counts and shares take in part of that weight.", "These states are calculated without spin–orbit coupling, which would split In 5p."], "caution": "The crystal's structure or ground state is in some doubt; see the notes after the results.", "values": {"filled_shells": {"Pd 4d": {"electrons_per_atom": 9.3, "centre_eV": -3.52, "lower_mark_eV": -4.6, "upper_mark_eV": -2.3}, "In 5s": {"electrons_per_atom": 1.2, "centre_eV": -5.2, "lower_mark_eV": -8.5, "upper_mark_eV": -1.2}, "In 5p": {"electrons_per_atom": 2.1, "centre_eV": -3.19, "lower_mark_eV": -7.4, "upper_mark_eV": -0.5}}, "states_at_the_fermi_level_per_eV_per_atom": 0.4, "mean_states_per_eV_per_atom_in_ranges_from_the_fermi_level": {"−1.5 to 0 eV": 0.4, "−0.3 to 0 eV": 0.39, "0 to 0.3 eV": 0.37, "0 to 1.5 eV": 0.29}, "shares_at_the_fermi_level_percent": {"In 5p": 67, "In 5s": 17, "Pd 4d": 6, "the rest": 10}, "states_at_the_fermi_level_per_eV_per_atom_of_its_element": {"Pd 4d": 0.15, "In 5s": 0.11, "In 5p": 0.4}}, "structure": {"cell": {"a": 6.951, "c": 11.049}, "sites": [["Mg", "4c", 0, 0, 0], ["Pd", "4a", 0, 0, 0.25], ["In", "16l", 0.1549, 0.6549, 0.1402]], "relaxed_in": "r²SCAN", "starting_structure": "a calculated one from the Alexandria database"}, "ground_state": {"method": "r²SCAN", "program": "our DFT code", "energy_above_hull_meV_per_atom": 0, "magnetic_order": "none"}, "notes_on_the_results": {"notes": ["Within 1.5 eV of the Fermi level the density of states, per eV and atom and averaged over about 0.1 eV, is highest (0.50) at −0.80 eV. Within 1.5 eV of the Fermi level it is lowest (0.17) at +0.60 eV.", "The remaining notes are on the crystal's structure and ground state.", "Learned potentials relaxed some other structures of this formula and put them higher, and DFT didn't calculate them, so one may still be lower."]}, "run_times": {"this_property": ["Our DFT code, r²SCAN single point with density of states (12 atoms, 7×7×7 k-mesh, 12×12×12 k-mesh for the density of states): 24 s on 16 vCPUs (AMD EPYC)."]}}